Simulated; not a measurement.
{"formula": "WSe2", "space_group": "P6_3/mmc", "property": "an insulator's quasiparticle gap, as photoemission measures it", "method": {"name": "G₀W₀, starting from the crystal as relaxed in r²SCAN+rVV10", "program": "dft", "settings": {"start": "HSE06"}, "as_run": ["G₀W₀ from HSE06, by the DFT code, on the structure that r²SCAN+rVV10 relaxed in the DFT code, with the screening's full dependence on frequency and without spin–orbit coupling or phonons."], "by_quantity": ["band gap, least direct gap: G₀W₀ from HSE06"], "in_general": "One step of many-body perturbation theory corrects a starting functional's band edges for screened exchange and correlation. Excitons, phonons and spin–orbit coupling, which usually lower absorption edges, are left out. Started from r²SCAN it averaged 0.1 eV above 24 simple solids' measured gaps, and started from HSE06 0.3, scattering by 0.2. From r²SCAN, shallow filled d levels left gaps too narrow, by 1.4 eV in CuCl and 0.5 in ZnO, probably partly because our basis is incomplete. The DFT code calculates the quasiparticle levels. Our own scripts extrapolate them in plane waves and k-points, interpolate the corrections onto the crystal's denser bands, and for heavy atoms may estimate spin–orbit coupling from its effect in r²SCAN."}, "notes": ["G₀W₀ from HSE06, by the DFT code, on the structure that r²SCAN+rVV10 relaxed in the DFT code, with the screening's full dependence on frequency and without spin–orbit coupling or phonons."], "caution": "Some of these results are doubtful; see the notes after them.", "structure": {"cell": {"a": 3.3, "c": 13.149}, "sites": [["W", "2c", "1/3", "2/3", 0.25], ["Se", "4f", "1/3", "2/3", 0.6233]], "relaxed_in": "r²SCAN+rVV10", "starting_structure": "a measured one from the Crystallography Open Database"}, "values": {"band_gap_by_G₀W₀_from_HSE06_in_eV": 1.58, "least_direct_gap_by_G₀W₀_from_HSE06_in_eV": 2.01, "excess_of_the_least_direct_gap_over_the_band_gap_by_G₀W₀_from_HSE06_in_eV": 0.43}, "notes_on_the_results": {"notes": ["Band gap by G₀W₀: 1.58 eV, indirect, from Γ to a point near k = (0.18, 0.18, 0). The least direct gap is 2.01 eV, at K. Here k is in the reciprocal axes of the conventional cell.", "In HSE06, G₀W₀'s two edge states lie 1.50 eV apart. With bare exact exchange in place of HSE06's exchange and correlation they would lie 5.5 eV apart, so screening takes back 3.9 eV. The quasiparticles' weights Z are 0.78 at the top and 0.79 at the bottom.", "Convergence: 243 k-points, with the screening and the empty bands cut off at 100 eV, give an unconverged 1.48 eV. Extrapolating the mesh, from 98 and 243 points, changes that by 0.00 eV. Extrapolating the basis, by runs with harder PAW files and cutoffs of up to 260 eV on a coarser mesh, from r²SCAN, and by a remainder that is fitted to higher cutoffs in small cells, changes it by +0.10 eV. An edge lies between the mesh's points, where the correction is interpolated. The numerical error is about ±0.07 eV, mostly from the basis.", "Spin–orbit coupling narrows r²SCAN's gap by 0.08 eV."], "on_the_method": {"caveats": ["An edge lies between the mesh's points, where the correction is interpolated. The numerical error is about ±0.07 eV, mostly from the basis."], "uncertainty_of_the_calculation": {"band gap": "0.07 eV"}}}, "run_times": {"this_calculation": ["G₀W₀@HSE06 quasiparticle energies with their ground state (6 atoms, 98 k-points, 328 bands, 100 eV screening cutoff): 29 s on 16 vCPUs (AMD EPYC).", "G₀W₀@HSE06 quasiparticle energies with their ground state (6 atoms, 243 k-points, 328 bands, 100 eV screening cutoff): 40 s on 60 vCPUs (AMD EPYC).", "G₀W₀@r²SCAN quasiparticle energies with their ground state, 4 runs (6 atoms, 9 k-points): from 5 s (328 bands, 100 eV screening cutoff) to 26 s (1,240 bands, 260 eV screening cutoff) on 4 vCPUs (AMD EPYC), summing to 49 s.", "r²SCAN+rVV10 single point with band energies (6 atoms, 98 k-points, bands at 37 k-points): 14 s on 4 vCPUs (Intel Xeon).", "r²SCAN single point, 2 runs (6 atoms): 4 s (363 k-points) and 6 s (98 k-points) on 4 vCPUs.", "r²SCAN single point with band energies, 3 runs (6 atoms, 98 k-points): from 4 s (bands at 27 k-points) to 9 s (bands at 70 k-points) on 4 vCPUs, summing to 17 s.", "r²SCAN+SOC single point with band energies (6 atoms, 98 k-points, with a search for the band edges over many further k-points): 5 s on 16 vCPUs (AMD EPYC).", "Together these used 55 vCPU-minutes."]}}